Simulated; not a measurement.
{"formula": "SrPd(PO4)2", "space_group": "P-3", "property": "relaxed structure and formation energy", "method": {"name": "r²SCAN", "program": "dft", "known_error": "On oxides and halides in our tests, it missed measured formation enthalpies by 0.07 eV per atom and volumes by 1% on average. Its competing phases and elements may have used any of our builds. Put on one zero, their energies agreed within 0.13 meV per atom in nine of ten, but about one magnetic run in fifty ended in another state."}, "notes": ["A learned potential took the relaxation's first steps, and DFT finished it. No distortion of lower symmetry was looked for, except any that an order of spins or orbitals brings, so the crystal may be unstable against one.", "The hull is built from a list of measured and predicted phases of these elements, in the same method. Most of those were relaxed by a learned potential and then loosely by DFT, which in a few left the potential's cell as it was.", "In our tests the cohesive energies of 22 transition metals missed by 0.4 eV per atom on average, and a compound carries its elements' errors in proportion.", "A label such as O1 counts that element's sites, in the structure's order.", "In our tests on compounds of Rh, Ir, Pd, Pt or Au with oxygen or a halogen, the gap in r²SCAN was typically 30 to 50% narrower than HSE06's, which may itself be too wide."], "caution": "Some of these results are doubtful; see the notes after them.", "values": {"formation_energy_eV_per_atom": -2.149, "energy_above_hull_meV_per_atom": 20, "cohesive_energy_eV_per_atom": 5.1, "band_gap_eV": 2.13, "gap_is_direct": false, "least_direct_gap_eV": 2.22, "density_g_per_cm3": 4.41, "volume_Å3_per_atom": 12.06, "magnetic_order": "none", "dimensions_of_bonding": 3, "is_polar": false, "nearest_neighbours_Å": {"P–O": 1.51, "Pd–O": 1.98, "Sr–O": 2.78}, "neighbours": {"Sr": "12 O (6 at 2.78 and 6 at 2.90 Å) [distorted SrO₁₂ cuboctahedron]", "Pd": "6 O at 1.98 Å [PdO₆ octahedron, angles 84 to 96°]", "P": "4 O (1 at 1.51 and 3 at 1.55 Å)", "O1": "1 P at 1.51 Å and 3 Sr at 2.78 Å", "O2": "1 P at 1.55 Å, 1 Pd at 1.98 Å (P–O–Pd 132°) and 1 Sr at 2.90 Å"}, "shortest_distances_of_other_pairs_Å": {"Sr–Pd": 3.71}, "lowest_mixture_of_other_formulas": [{"formula": "SrPdP2O7", "space_group": "Pnma", "share_of_atoms": 0.917, "formation_energy_eV_per_atom": -2.363, "structure_is_from": "the Materials Project"}, {"formula": "O2", "space_group": "C2/m", "share_of_atoms": 0.083, "formation_energy_eV_per_atom": -0.028, "structure_is_from": "the Materials Project"}], "energy_above_that_mixture_meV_per_atom": 20}, "structure": {"cell": {"a": 4.743, "c": 7.427}, "sites": [["Sr", "1a", 0, 0, 0], ["Pd", "1b", 0, 0, 0.5], ["P", "2d", "1/3", "2/3", 0.2698], ["O", "2d", "1/3", "2/3", 0.066], ["O", "6g", 0.037, 0.3401, 0.3311]], "relaxed_in": "r²SCAN", "before_relaxation": {"source": "a calculated one from the Alexandria database", "space_group": "P-3", "cell": {"a": 4.829, "c": 7.54}, "sites": [["Sr", "1a", 0, 0, 0], ["Pd", "1b", 0, 0, 0.5], ["P", "2d", "1/3", "2/3", 0.2698], ["O", "2d", "1/3", "2/3", 0.0669], ["O", "6g", 0.0417, 0.3404, 0.3289]]}}, "notes_on_the_results": {"notes": ["Through its 12 O, Sr shares faces with 2 Pd, and edges with 6 Sr and 6 P. Through its 6 O, Pd shares faces with 2 Sr, and corners with 6 P. Through its 4 O, P shares edges with 3 Sr, and corners with 3 Pd.", "The formation energy is relative to fcc Sr (ferromagnetic in r²SCAN, unlike the real metal; the moments lower that metal by about 8 meV per Sr atom), fcc Pd (ferromagnetic in r²SCAN, unlike the real metal; the moments lower that metal by about 10 meV per Pd atom), black P (measured enthalpies usually start from red P or else from white P, which lies higher) and O₂ molecules.", "Another structure of this formula, one built by analogy with a form of SrSnP₂O₈, in space group C2/c, lies 16 meV per atom below the crystal. That structure has a formation energy of −2.165 eV per atom and 12.7 Å³ per atom, and is listed with 24 atoms in its primitive cell. On its own mesh of k-points, that structure's gap is 1.3 eV in r²SCAN.", "No moments survive from a start with parallel spins.", "The band gap is indirect, from H to M. The least direct gap lies at a point near k = (0.42, −0.31, 0.29). Here k is in the reciprocal axes of the conventional cell."]}, "run_times": {"relaxation_and_ground_state": ["The learned potential PET-MAD, first guess at the structure, which DFT may not use (12 atoms): 17 s on 4 vCPUs (AMD EPYC).", "r²SCAN single point, 2 runs (12 atoms): 8 s (75 k-points, spin-polarised) and 13 s (288 k-points) on 4 vCPUs (AMD EPYC).", "r²SCAN relaxation (12 atoms, 75 k-points, 7 steps): 13 s on 4 vCPUs (AMD EPYC).", "r²SCAN single point with band energies, 2 runs (12 atoms, 75 k-points): 14 s (bands at 89 k-points) and 15 s (bands at 82 k-points) on 4 vCPUs (AMD EPYC).", "Together these used 5.3 vCPU-minutes."]}}